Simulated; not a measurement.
{"formula": "RuSn2", "space_group": "I4/mcm", "property": "Raman spectrum", "method": {"name": "harmonic modes at Γ, from force constants by perturbation theory in r²SCAN", "program": "The DFT code, with our own scripts for the modes and their symmetries", "known_error": "In our tests on 8 metals, half of 23 measured Raman lines were met within 2.1%, but three were 13 to 15% off."}, "notes": ["The lines' areas aren't calculated.", "The k-points can move a metal's low modes far: in our tests a denser mesh raised one by half in one metal, and made a large imaginary one real in another.", "The values leave out spin–orbit coupling."], "caution": "Some of these results are doubtful; see the notes after them.", "structure": {"cell": {"a": 6.381, "c": 5.768}, "sites": [["Ru", "4a", 0, 0, 0.25], ["Sn", "8h", 0.1634, 0.6634, 0]], "relaxed_in": "r²SCAN", "starting_structure": "a calculated one from the Materials Project"}, "values": {"lines_allowed_by_symmetry": 5, "strongest_line_cm-1": null, "strongest_line_percent_of_area": null, "strongest_line_efficiency_1e-9_per_cm_per_sr": null, "total_efficiency_1e-9_per_cm_per_sr": null, "lines": [{"frequency_cm-1": 81, "symmetry": "Eg", "kinetic_energy_and_motion": "Ru 71%, Sn 29%"}, {"frequency_cm-1": 124, "symmetry": "B1g", "kinetic_energy_and_motion": "Sn 100%"}, {"frequency_cm-1": 141, "symmetry": "Eg", "kinetic_energy_and_motion": "Sn 71%, Ru 29%"}, {"frequency_cm-1": 152, "symmetry": "A1g", "kinetic_energy_and_motion": "Sn 100%"}, {"frequency_cm-1": 165, "symmetry": "B2g", "kinetic_energy_and_motion": "Sn 100%"}], "optical_modes_by_where_symmetry_allows_them": {"Raman": "A1g + B1g + B2g + 2Eg", "infrared": "A2u + 2Eu", "neither Raman nor infrared": "2A2g + B1u"}}, "ground_state": {"method": "r²SCAN", "program": "dft", "energy_above_hull_meV_per_atom": 68, "magnetic_order": "none"}, "notes_on_the_results": {"notes": ["In r²SCAN the crystal has no gap, so any laser would be in resonance.", "A separate calculation of its harmonic spectrum, by frozen waves, found no imaginary mode at its own wavevectors."]}, "run_times": {"this_property": ["r²SCAN DFPT Γ-point phonons with their ground state (6 atoms, 9×9×9 k-mesh): 4.2 min on 16 vCPUs (Intel Xeon)."]}}